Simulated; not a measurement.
{"formula": "Ni2FeGe", "space_group": "P4/mmm", "property": "altermagnetism and spin splitting", "method": {"name": "r²SCAN", "program": "dft", "known_error": "Its classing of a given order agreed with a second analysis for all 137 antiferromagnets in our tests, so it is as sure as the calculated order and structure."}, "notes": ["The remaining notes are on the crystal's structure and ground state.", "r²SCAN puts the magnetic metals Cr, Fe and Co too low in energy beside many of their compounds, so one that has been made can seem unstable, most of all where that element is among its competing phases.", "r²SCAN can give a metal moments that are too large, or that the real one lacks, and can choose the wrong order."], "structure": {"cell": {"a": 3.584, "c": 3.596}, "sites": [["Ni", "2e", 0, 0.5, 0.5], ["Fe", "1a", 0, 0, 0], ["Ge", "1c", 0.5, 0.5, 0]], "relaxed_in": "r²SCAN", "starting_structure": "a calculated one from the Alexandria database"}, "values": {"is_altermagnet": false, "largest_spin_moment_within_a_sphere_μB": 2.84}, "ground_state": {"method": "r²SCAN", "program": "dft", "energy_above_hull_meV_per_atom": 62, "magnetic_order": "antiferromagnetic"}, "notes_on_the_results": {"notes": ["In the calculated order, spins are opposed in 1/3 of the Fe–Fe pairs at 3.59 Å and in 2/3 at 5.07 Å. The real crystal's pattern can be another.", "It isn't an altermagnet, since a translation takes one spin's atoms to the other's, which makes the two spins' bands the same at every k-point. None of the orders that were searched is one."]}}